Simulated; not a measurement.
{"formula": "La2Ni4CuAs3", "space_group": "P-4m2", "property": "Bader charges", "method": {"name": "r²SCAN, with Bader's analysis of the density", "program": "our DFT code", "known_error": "In our tests on over 100 crystals, our DFT code's and VASP's mean charges of an element differed by 0.01 e in the median, and by about 0.3 e at most, in perchlorates, where our DFT code's match a calculation with all the electrons."}, "notes": ["Sites are numbered by element in the order of the structure's list, and are given only where an element's atoms differ by 0.05 e or more.", "A Bader charge is not an oxidation state: in a salt it's usually smaller, and in an alloy it also counts how the atoms share the space.", "Our own script averages the atoms' charges, and gives any maximum of the density on a bond between two like atoms of a non-metal or metalloid to those atoms.", "Electrons between the atoms, as in an electride, count as an atom's unless the density has a maximum there."], "structure": {"cell": {"a": 4.175, "c": 9.525}, "sites": [["La", "2g", 0, 0.5, 0.248], ["Ni", "1a", 0, 0, 0], ["Ni", "1b", 0.5, 0.5, 0], ["Ni", "2g", 0, 0.5, 0.6189], ["Cu", "1c", 0.5, 0.5, 0.5], ["As", "1d", 0, 0, 0.5], ["As", "2g", 0, 0.5, 0.8704]], "relaxed_in": "r²SCAN", "starting_structure": "a calculated one from the Alexandria database"}, "values": {"mean_charges_e": {"La": 1.55, "Ni": -0.18, "Cu": -0.14, "As": -0.75}, "charges_of_unlike_sites_e": {"Ni1": -0.09, "Ni2": -0.09, "Ni3": -0.27, "As1": -0.66, "As2": -0.79}, "mean_basin_volumes_Å3": {"La": 20.2, "Ni": 13.4, "Cu": 13.8, "As": 19.4}}, "ground_state": {"method": "r²SCAN", "program": "our DFT code", "energy_above_hull_meV_per_atom": 29, "magnetic_order": "none"}, "run_times": {"this_property": ["Our DFT code, r²SCAN single point with Bader charges (10 atoms, 576 k-points): 60 s on 4 vCPUs (AMD EPYC)."]}}